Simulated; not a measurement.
{"formula": "YNiGe3", "space_group": "Cmmm", "property": "vacancy", "of": {"defect": "Y vacancy", "charge": 0}, "method": {"name": "r²SCAN supercell, relaxed in a fixed cell", "program": "dft", "known_error": "In 25 pure metals the vacancy's energy was 0.3 eV from the measured one on average and up to 1.1 eV off; no alloy or metallic compound was checked, and of magnetic compounds only two oxides, whose O vacancies were 0.3 and 0.9 eV too high."}, "notes": ["It is in a supercell of 90 atoms that repeats every 12.2 Å.", "In the compound the chemical potential of Y is at most its element's, and wherever it is lower, the vacancy costs less by as much."], "values": {"formation_energy_with_its_atom_put_in_its_element_eV": 3.85, "the_same_with_no_atom_moved_eV": 4.1, "element_as": "hcp Y (space group P6_3/mmc, ferromagnetic in r²SCAN, unlike the real metal; the moments lower that metal by about 40 meV per Y atom)", "change_of_net_moment_muB": 0.0}, "structure": {"cell": {"a": 4.073, "b": 21.48, "c": 4.082}, "sites": [["Y", "4i", 0, 0.1685, 0], ["Ni", "4j", 0, 0.39, 0.5], ["Ge", "4i", 0, 0.4428, 0], ["Ge", "4j", 0, 0.0574, 0.5], ["Ge", "4j", 0, 0.2837, 0.5]], "relaxed_in": "r²SCAN", "starting_structure": "a calculated one from the Materials Project"}, "ground_state": {"method": "r²SCAN", "program": "dft", "energy_above_hull_meV_per_atom": 0, "magnetic_order": "none"}, "notes_on_the_results": {"notes": ["Relaxing moves the nearest atoms: 10 Ge by between 0.15 Å inwards and 0.04 Å outwards; 4 Ni by 0.05 Å outwards.", "A learned potential (PET-OMat) gave DFT its first guess, and found no other low minimum by pushing the atoms around this vacancy."]}, "run_times": {"this_property": ["The learned potential PET-OMat, relaxations of a supercell with a vacancy (89 atoms, 1 defect position): 43 s on 16 vCPUs (AMD EPYC).", "r²SCAN relaxation in a fixed cell, 2 runs (3×3×3 k-mesh): 2.0 min (89 atoms, 5 steps) and 2.1 min (90 atoms, 4 steps) on 16 vCPUs.", "r²SCAN single point, 3 runs (89 atoms): from 1.8 min to 4.1 min (both of those: 3×3×3 k-mesh, spin-polarised) on 16 vCPUs, summing to 9.7 min.", "r²SCAN single point, 3 runs: from 17 s (10 atoms, 243 k-points) to 3.3 min (89 atoms, 3×3×3 k-mesh) on 4 vCPUs, summing to 3.9 min.", "Together these used 4.1 vCPU-hours.", "Its runs, timed or not, include those on the perfect crystal, but not any shared ones behind its element's energy."]}}